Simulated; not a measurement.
{"formula": "ZrCl2", "space_group": "R3m", "property": "Pockels effect", "method": {"name": "r²SCAN perturbation theory for χ⁽²⁾, the Raman tensors and the Born charges, and r²SCAN+rVV10 finite displacements for the vibrations at Γ, in a clamped cell at 0 K and at low optical frequency", "program": "The DFT code, with our own scripts for combining those by Veithen, Gonze and Ghosez's formula", "known_error": "In our tests on three crystals whose gaps in r²SCAN are under 1.5 eV, CdSe's r was 0.9 times the measured one, GaAs's 1.4 times, and CuCl's had the wrong sign."}, "notes": ["r is in Voigt's notation, with x along a and z along c. Symmetry gives the entries that aren't listed, and all change sign in the inverted crystal.", "Each largest value is over all polarisations of the light and directions of the field. The field's sense, which isn't given, is the one that makes r positive, and its parts' signs follow that.", "A field E changes the refractive index n by −n³rE/2.", "A direction in square brackets is a lattice vector's."], "caution": "The crystal's structure or ground state is in some doubt; see the notes after the results.", "values": {"largest_r_pm_per_V": 5.34, "largest_n3r_pm_per_V": 206, "largest_n3r_over_the_permittivity_along_the_field_pm_per_V": 18.7, "of_the_largest_r": {"light_polarised": "at θ = 87° from z and φ = −30° from x", "field": "along [1 −1 0]", "electrons_part_pm_per_V": 5.82, "ions_part_pm_per_V": -0.48, "clamped_permittivity_along_the_field": 11.9, "vibrations_that_give_most": [{"frequency_cm-1": 258, "part_pm_per_V": -0.48, "kinetic_energy": "56% on Cl and 44% on Zr"}]}, "of_the_largest_n3r": {"light_polarised": "along a", "field": "at θ = 89° from z and φ = −90° from x", "refractive_index": 3.379, "r_pm_per_V": 5.33, "electrons_part_pm_per_V": 5.81, "ions_part_pm_per_V": -0.48, "vibrations_that_give_most": [{"frequency_cm-1": 258, "part_pm_per_V": -0.48, "kinetic_energy": "56% on Cl and 44% on Zr"}]}, "of_the_largest_n3r_over_the_permittivity": {"light_polarised": "along a", "field": "at θ = 42° from z and φ = −90° from x", "refractive_index": 3.379, "r_pm_per_V": 3.65, "electrons_part_pm_per_V": 3.97, "ions_part_pm_per_V": -0.32, "clamped_permittivity_along_the_field": 7.53, "vibrations_that_give_most": [{"frequency_cm-1": 258, "part_pm_per_V": -0.32, "kinetic_energy": "56% on Cl and 44% on Zr"}]}, "r_pm_per_V": {"r22": 5.33, "r33": 0.93, "r51": 0.26, "r13": 0.09}, "electrons_parts_pm_per_V": {"r22": 5.8, "r33": 0.98, "r51": 0.28, "r13": 0.09}, "ions_parts_pm_per_V": {"r22": -0.48, "r33": -0.05, "r51": -0.02, "r13": 0.0}, "refractive_indices_for_light_polarised": {"across c": 3.379, "along c": 1.929}}, "structure": {"cell": {"a": 3.389, "c": 19.378}, "sites": [["Zr", "3a", 0, 0, 0], ["Cl", "3a", 0, 0, 0.245], ["Cl", "3a", 0, 0, 0.4217]], "relaxed_in": "r²SCAN+rVV10", "starting_structure": "a measured one from the Crystallography Open Database"}, "ground_state": {"method": "r²SCAN+rVV10", "program": "dft", "energy_above_hull_meV_per_atom": 0, "magnetic_order": "none"}, "notes_on_the_results": {"notes": ["The electrons' response keeps r²SCAN's own gap, which is about 1.2 eV on its k-mesh, though a mesh can miss the band edges. The cell is clamped, as above its acoustic resonances, so the part that a piezoelectric strain adds is left out.", "The remaining notes are on the crystal's structure and ground state.", "Learned potentials relaxed some other structures of this formula and put them higher, and DFT didn't calculate them, so one may still be lower.", "At its size, the gap in r²SCAN+rVV10 is typically 20 to 40% too narrow, by our tests, and can be under half the real one."]}, "run_times": {"this_property": ["r²SCAN DFPT Raman tensors and χ⁽²⁾ with their ground state (3 atoms, 7×7×7 k-mesh, 11×11×11 k-mesh for the density and further k-points of its own for the field's response): 36 s on 16 vCPUs (AMD EPYC).", "r²SCAN+rVV10 finite-difference Γ-point phonons with their ground state (3 atoms, 256 k-points): 21 s on 4 vCPUs (AMD EPYC).", "r²SCAN DFPT permittivity and Born charges with their ground state (3 atoms, 256 k-points, further k-points of its own for the field's response): 24 s on 4 vCPUs (AMD EPYC).", "Together these used 13 vCPU-minutes."]}}